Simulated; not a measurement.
{"formula": "SrGdCuSe3", "space_group": "Pnma", "property": "electronic permittivity and Born charges", "method": {"name": "HSE06 perturbation theory, with the ions held, on the structure from r²SCAN+rVV10, in its magnetic order", "program": "dft", "known_error": "In our tests of HSE06 on 15 magnetic insulators, beside four in which it gave no value or didn't finish, the electronic permittivity was typically 6% from the measured one, and no crystal's mean error was much over 10%, except in two compounds of Eu, whose values were 20 and 51% too high."}, "notes": ["The indices and the reflectance, at normal incidence, hold well below the gap and above the vibrations, and the polarisability is by Clausius and Mossotti's relation. A single permittivity is a mean over directions, and the single index and the reflectance follow from the mean electronic permittivity. The principal indices are listed lowest first, and the birefringence is their spread.", "Tensors have x along a and y in the plane of a and b, and a Born tensor is that of the atom at its site's listed position, with a row for each direction of the field. An element's sites are numbered in the structure's order.", "The structure's stability wasn't tested in HSE06.", "The remaining notes are on the crystal's structure and ground state.", "The gap in r²SCAN+rVV10 is typically 20 to 30% too narrow, by our tests.", "r²SCAN+rVV10 can choose the wrong magnetic order, or give one to a crystal that really has none."], "caution": "Some of these results are doubtful; see the notes after them.", "values": {"electronic_permittivity": 6.44, "refractive_index": 2.54, "principal_refractive_indices": [2.435, 2.582, 2.59], "birefringence": 0.155, "reflectance_below_the_gap": 0.189, "electronic_polarisability_Å3_per_formula_unit": 22.6, "electronic_permittivity_tensor": [[6.67, 0, 0], [0, 6.71, 0], [0, 0, 5.93]], "born_charges_e": [{"site": "Sr", "mean": 2.8, "tensor": [[2.47, 0, 0.01], [0, 2.6, 0], [0.12, 0, 3.33]]}, {"site": "Gd", "mean": 3.78, "tensor": [[4.51, 0, 0.36], [0, 4.38, 0], [0.28, 0, 2.45]]}, {"site": "Cu", "mean": 0.49, "tensor": [[0.39, 0, -0.04], [0, 0.59, 0], [-0.04, 0, 0.48]]}, {"site": "Se1", "mean": -2.31, "tensor": [[-2.05, 0, 0.54], [0, -2.8, 0], [0.42, 0, -2.08]]}, {"site": "Se2", "mean": -2.35, "tensor": [[-3.06, 0, -0.07], [0, -2.06, 0], [-0.11, 0, -1.94]]}, {"site": "Se3", "mean": -2.4, "tensor": [[-2.26, 0, -0.34], [0, -2.71, 0], [-0.15, 0, -2.25]]}]}, "structure": {"cell": {"a": 10.679, "b": 4.086, "c": 13.452}, "sites": [["Sr", "4c", 0.2278, 0.25, 0.0001], ["Gd", "4c", 0.4848, 0.25, 0.2429], ["Cu", "4c", 0.2623, 0.25, 0.7217], ["Se", "4c", 0.0874, 0.25, 0.6054], ["Se", "4c", 0.2383, 0.25, 0.328], ["Se", "4c", 0.4474, 0.25, 0.6144]], "relaxed_in": "r²SCAN+rVV10", "starting_structure": "a calculated one from the Materials Project"}, "ground_state": {"method": "r²SCAN+rVV10", "program": "dft", "energy_above_hull_meV_per_atom": 0, "magnetic_order": "antiferromagnetic", "kind_of_order_is_decided_in_this_method": false}, "notes_on_the_results": {"notes": ["Those differ slightly, which adds to the error of any difference between the runs, and can by itself fail a check.", "The field's first k-mesh was too coarse, so HSE06's response is from a finer one.", "Where the gap without exact exchange is narrow or closed, as it is here, HSE06's electronic permittivity can be far off.", "The remaining notes are on the crystal's structure and ground state.", "The magnetic order is undecided, since the lowest states are too close to rank with confidence.", "The gap depends on the order: in r²SCAN+rVV10 and on the same k-points, another state, with a net moment of 3.5 μB per formula unit, has a gap that is 0.12 eV narrower."]}, "run_times": {"this_property": ["HSE06 single point (24 atoms, 12 k-points, spin-polarised): 91 s on 16 vCPUs (AMD EPYC).", "HSE06 DFPT permittivity and Born charges with their ground state (24 atoms, 12 k-points, spin-polarised): 57 min on 32 vCPUs (AMD EPYC).", "PBEsol single point (24 atoms, 20 k-points, spin-polarised): 89 s on 4 vCPUs (Intel Xeon).", "PBEsol single point (24 atoms, 72 k-points, spin-polarised): 30 s on 16 vCPUs (AMD EPYC).", "PBEsol single point with band energies, 2 runs (24 atoms, 72 k-points, spin-polarised): 99 s (bands at 65 k-points) and 1.9 min (bands at 40 k-points) on 16 vCPUs.", "HSE06 DFPT permittivity and Born charges with their ground state (24 atoms, 72 k-points, further k-points of its own for the field's response, spin-polarised): 3.2 h on 32 vCPUs (Intel Xeon).", "Together these used 133 vCPU-hours."]}}